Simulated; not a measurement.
{"formula": "BeSiN2", "space_group": "Pna2_1", "property": "point defect", "of": {"defect": "interstitial Be"}, "method": {"name": "r²SCAN supercell at one k-point, searched from several starting structures in PBEsol, corrected for its size, and set against HSE06's band edges", "program": "VASP 6.6.1, with our DFT code for the band edges and the permittivity, and pydefect 0.10.1 for the correction", "known_error": "This sort of defect wasn't checked systematically, but donors' levels deeper than 0.1 eV were 0.4 eV from measured ones on average, and anion vacancies' 0.6 eV; formation energies were 0.5 eV off for Schottky and Frenkel pairs, nearly all in halides, and a like calculation of neutral oxygen vacancies was 0.8 eV off."}, "notes": ["Charges from +2 to 0 were calculated, in a supercell of 128 atoms whose images lie 11.0 Å apart. There, at one mean-value k-point, away from Γ, VASP relaxed six defect structures with PBEsol, and then, with r²SCAN, the best at each charge that the defect held. A relaxation stops, often at its first step in the second functional, once it is predicted to gain under 4 meV more in the first or 8 meV in the second, and that gain is counted. One that runs out of steps may have up to 50 meV left. The size correction (after Kumagai and Oba) uses a static permittivity of 8.0 to 9.1 by axis.", "Each charge's spin was chosen in PBEsol, at a k-point that splits degenerate levels, so a higher one may be the true one. Only its likeliest places were calculated, so a lower one may have been missed. Only the nearest neighbours are listed, so longer bonds may be left out. HSE06 often makes so wide a gap too narrow, by a few tenths of an eV or, in the widest, by over 2 eV, so levels may lie further from one edge or both than is given, and one just inside the true gap may be missed. The edges' error also passes into the formation energies of charged states, and of those with a shallow or localised carrier.", "The remaining notes are on the crystal's structure and ground state.", "The gap in r²SCAN is typically 20 to 30% too narrow, by our tests."], "caution": "Some of these results are doubtful; see the notes after them.", "values": {"host_band_gap_eV": 6.5, "stable_charges": [2, 1, 0], "further_charges_may_be_stable": true, "transition_levels": [{"charges": "+2/+1", "above_valence_band_eV": 4.03, "below_conduction_band_eV": 2.47}, {"charges": "+1/0", "above_valence_band_eV": 4.63, "below_conduction_band_eV": 1.88}], "formation_energy_with_fermi_level_at_valence_band_top_eV": {"+2": -2.45, "+1": 1.59, "0": 6.21}, "formation_energy_with_fermi_level_in_mid_gap_eV": 4.05, "growth_for_these_energies": {"favours_the_defect": "most", "chemical_potentials_from_elements_at_0_K_eV": {"Be": -0.25}, "in_equilibrium_with": ["elemental Si", "solid Be₃N₂ from the Materials Project"]}, "opposite_growth": {"chemical_potentials_from_elements_at_0_K_eV": {"Be": -1.92}, "in_equilibrium_with": ["N₂ gas at 1000 K and 1 bar", "solid Si₃N₄ from the Materials Project"], "adds_to_formation_energy_eV": 1.67}, "unpaired_electrons": {"+2": 0, "+1": 1, "0": 0}, "capture_of_a_carrier": {"charge_before": 1, "captures": "hole", "zero_phonon_line_eV": 4.03, "relaxation_energy_eV": 1.3, "mean_phonon_energy_meV": null, "huang_rhys_factor": null, "classical_barrier_to_nonradiative_capture_eV": null, "emission_peak_if_radiative_eV": 2.73, "emission_width_at_300_K_eV": 0.85}}, "structure": {"cell": {"a": 4.971, "b": 5.741, "c": 4.673}, "sites": [["Be", "4a", 0.083, 0.1253, 0], ["Si", "4a", 0.0851, 0.6251, -0.0003], ["N", "4a", 0.0847, 0.1281, 0.3795], ["N", "4a", 0.0791, 0.6221, 0.374]], "relaxed_in": "r²SCAN", "starting_structure": "a measured one from the Crystallography Open Database"}, "ground_state": {"method": "r²SCAN", "program": "our DFT code", "energy_above_hull_meV_per_atom": 0, "magnetic_order": "none"}, "notes_on_the_results": {"notes": ["Aligned by the mean electrostatic potential, HSE06's valence-band top lies 0.68 eV below r²SCAN's, and its conduction-band bottom 0.02 eV above r²SCAN's, whose gap is 5.80 eV with the supercell's settings. Unless it is said below, a deep level stays put while those edges move, so its depth changes by that edge's shift.", "At a charge of +2, it has 3 N at 1.63 to 1.75 Å. At a charge of +1, with one unpaired electron and 49% of the atoms' spin on one Be, it has 3 N at 1.62 to 1.69 Å. At a charge of 0, it has 3 N at 1.63 to 1.72 Å.", "From its element at 0 K, whatever else that would form, it costs 0.25 eV less.", "At a charge of +1 the defect can capture a hole from the valence-band top, which frees 4.03 eV. The atoms then rearrange, by 9.2 amu^½ Å in mass-weighted distance, and give 1.30 eV to phonons, so the emission peaks at 2.73 eV. Of that relaxation, 0.24 eV is the correction for the cell's size, mostly for the ions' polarisation beyond it. The motion and its forces are only those within the cell. An atom moves by 1.5 Å or more, so that distance is too long if a like site lies nearer. By the forces that set off that motion, the phonons' mean energy is 97 meV, and so the Huang–Rhys factor is 13. That makes the band 0.83 eV wide at half its height in the cold, and 0.85 eV at 300 K. The two states' parabolas cross 1.4 eV up, which is the classical barrier to capture without light. Any error in HSE06's gap passes into these energies. One pair of parabolas doesn't describe so long a move, so the phonons' energy, the Huang–Rhys factor and the barrier can't be trusted. The hole is taken from its band's edge, though by this method it first traps itself in this crystal, by 0.15 eV, which would lower the zero-phonon line by as much. In our tests in GaN, this method's emission peaks were 0.15 to 0.9 eV too low.", "No run was made at a negative charge, since the search stops where PBEsol shows no level of the defect's own for more electrons, so such a state isn't ruled out.", "N₂ is taken as no richer than at 1000 K and 1 bar, and all else is at 0 K. With the Fermi level less than 1.22 eV above the valence-band top its energy is below zero, so it would form until it had pushed the Fermi level back."]}, "run_times": {"this_property": ["Our DFT code, r²SCAN single point (16 atoms, 72 k-points): 4 s on 4 vCPUs (AMD EPYC).", "Our DFT code, HSE06 single point with band energies (16 atoms, 54 k-points, bands at 3 k-points): 18 s on 16 vCPUs (AMD EPYC).", "Our DFT code, r²SCAN single point with band energies (16 atoms, 180 k-points, bands at 4 k-points): 16 s on 4 vCPUs (AMD EPYC).", "Our DFT code, r²SCAN DFPT Γ-point phonons, permittivity and Born charges with their ground state (16 atoms, 72 k-points, further k-points of its own for the field's response): 11 s on 16 vCPUs (AMD EPYC).", "pydefect, finite-size charge corrections, 8 runs: 2 s each on 4 vCPUs (Intel Xeon), summing to 16 s.", "Its runs, timed or not, include those on the perfect crystal, and any on an element, but not those behind its hull of competing phases."]}}